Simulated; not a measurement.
{"formula": "YZn", "space_group": "Cmcm", "property": "relaxed structure and formation energy", "method": {"name": "r²SCAN", "program": "dft", "known_error": "On alloys and other crystals with few anions or none in our tests, it missed measured formation enthalpies by 0.05 eV per atom and volumes by 1.5% on average. Its competing phases and elements may have used any of our builds. Put on one zero, their energies agreed within 0.13 meV per atom in nine of ten, but about one magnetic run in fifty ended in another state."}, "notes": ["A learned potential took the relaxation's first steps, and DFT finished it. No distortion of lower symmetry was looked for, except any that an order of spins or orbitals brings, so the crystal may be unstable against one.", "The hull is built from a list of measured and predicted phases of these elements, in the same method. Most of those were relaxed by a learned potential and then loosely by DFT, which in a few left the potential's cell as it was.", "In our tests the cohesive energies of 22 transition metals missed by 0.4 eV per atom on average, and a compound carries its elements' errors in proportion.", "The states at the Fermi level are averaged over about 0.1 eV.", "The formation energy is relative to hcp Y (ferromagnetic in r²SCAN, unlike the real metal; the moments lower that metal by about 40 meV per Y atom) and hcp Zn."], "caution": "Some of these results are doubtful; see the notes after them.", "structure": {"cell": {"a": 3.761, "b": 11.31, "c": 4.409}, "sites": [["Y", "4c", 0, 0.1488, 0.25], ["Zn", "4c", 0, 0.432, 0.25]], "relaxed_in": "r²SCAN", "before_relaxation": {"source": "a calculated one from the Alexandria database", "space_group": "Cmcm", "cell": {"a": 3.738, "b": 11.279, "c": 4.485}, "sites": [["Y", "4c", 0, 0.1509, 0.25], ["Zn", "4c", 0, 0.4296, 0.25]]}}, "values": {"formation_energy_eV_per_atom": -0.355, "energy_above_hull_meV_per_atom": 31, "cohesive_energy_eV_per_atom": 3.15, "band_gap_eV": 0.0, "states_at_fermi_level_per_eV_per_atom": 0.87, "unenhanced_sommerfeld_coefficient_mJ_per_K2_per_mol_of_atoms": 2.04, "density_g_per_cm3": 5.46, "volume_Å3_per_atom": 23.44, "magnetic_order": "ferromagnetic", "kind_of_order_is_decided_in_this_method": false, "net_moment_μB_per_formula_unit": 0.37, "dimensions_of_bonding": 3, "is_polar": false, "nearest_neighbours_Å": {"Zn–Zn": 2.69, "Y–Zn": 3.04}, "neighbours": {"Y": "7 Zn (4 at 3.04, 2 at 3.09 and 1 at 3.20 Å) and 6 Y (4 at 3.69 and 2 at 3.76 Å)", "Zn": "2 Zn at 2.69 Å (110° apart) and 7 Y (4 at 3.04, 2 at 3.09 and 1 at 3.20 Å)"}, "lowest_mixture_of_other_formulas": [{"formula": "YZn2", "space_group": "Imma", "share_of_atoms": 0.5, "formation_energy_eV_per_atom": -0.453, "structure_is_by_analogy": true}, {"formula": "Y2Zn", "space_group": "Pnma", "share_of_atoms": 0.5, "formation_energy_eV_per_atom": -0.273, "structure_is_from": "OQMD"}], "energy_above_that_mixture_meV_per_atom": 8}, "measured": ["Measured on YZn (Pm-3m): band gap 0 eV (a metal, no gap).", "Measured on YZn (Pm-3m): formation enthalpy -0.4653 eV/atom (powder, 298 K, zinc vapour pressure by dew point).", "Measured on YZn (Pm-3m): formation enthalpy -89.7 kJ/mol (give or take 0.023, extrapolated from higher temperatures, at 298 K, from the vapour pressure of zinc).", "Measured on YZn (Pm-3m): formation enthalpy -89.79 kJ/mol (powder, 298 K, zinc vapour pressure by dew point).", "Measured on YZn (Pm-3m): volume 22.56 Å³/atom (diffraction).", "Measured on YZn (Pm-3m): volume 22.90 Å³/atom (diffraction)."], "notes_on_the_results": {"notes": ["The crystal lies 31 meV per atom above another structure of this formula, a measured one (COD 1541248) in space group Pm-3m. That structure has a formation energy of −0.386 eV per atom and 22.7 Å³ per atom, and is listed with 4 atoms in its primitive cell. On its own mesh of k-points, that structure's gap is zero in r²SCAN.", "The magnetic order is undecided, since a rougher run with opposed spins, which are slight within the atomic spheres, ended near or below parallel spins and wasn't followed up. DFT often gives a metal weak moments that the real one lacks, so this one's may not be real."]}, "run_times": {"relaxation_and_ground_state": ["The learned potential PET-MAD, first guess at the structure, which DFT may not use (4 atoms): 13 s on 4 vCPUs (Intel Xeon).", "r²SCAN single point, 7 runs: from 5 s (4 atoms, 480 k-points, light settings) to 35 s (4 atoms, 480 k-points, spin-polarised, light settings) on 4 vCPUs, summing to 1.7 min.", "r²SCAN single point, 2 runs (8 atoms, spin-polarised, light settings): 16 s (270 k-points) and 16 s (240 k-points) on 16 vCPUs (Intel Xeon).", "r²SCAN relaxation, 3 runs (4 atoms, 5 steps): from 11 s (420 k-points, spin-polarised) to 38 s (2,160 k-points, spin-polarised) on 16 vCPUs (Intel Xeon), summing to 69 s.", "r²SCAN relaxation (4 atoms, 420 k-points, 5 steps): 9 s on 4 vCPUs (Intel Xeon).", "r²SCAN single point with band energies (4 atoms, 2,160 k-points, bands at 369 k-points, spin-polarised): 32 s on 16 vCPUs (Intel Xeon).", "Together these used 44 vCPU-minutes."]}}